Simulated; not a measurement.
{"formula": "HfZrAs2Te2", "space_group": "Imm2", "property": "band gap", "method": {"name": "HSE06, without phonons or spin–orbit coupling, but for the values that name the coupling", "program": "dft", "known_error": "In our tests HSE06 closed several narrow gaps, of up to 0.3 eV, and an optical one of 0.75 eV. A zero can also be false where the real crystal has a lower symmetry."}, "notes": ["The calculation keeps the crystal's symmetry, so it could miss a gap that needs orbitals or charges to order, or atoms to pair."], "values": {"band_gap_eV": 0.0, "band_gap_with_spin_orbit_eV": 0.0}, "structure": {"cell": {"a": 3.763, "b": 5.68, "c": 13.36}, "sites": [["Hf", "2a", 0, 0, 0], ["Zr", "2a", 0, 0, 0.2492], ["As", "4d", 0, 0.2817, 0.6236], ["Te", "2b", 0, 0.5, 0.3306], ["Te", "2b", 0, 0.5, 0.9212]], "relaxed_in": "r²SCAN", "starting_structure": "a calculated one from the Open Quantum Materials Database"}, "ground_state": {"method": "r²SCAN", "program": "dft", "energy_above_hull_meV_per_atom": 18, "band_gap_eV": 0.0, "band_gap_with_spin_orbit_eV": 0.0, "magnetic_order": "none"}, "notes_on_the_results": {"notes": ["The valence and conduction bands overlap, by at least 0.34 eV.", "When HSE06 is made self-consistent with spin–orbit coupling, any gap is still under 0.05 eV.", "The remaining notes are on the crystal's structure and ground state.", "Spin–orbit coupling takes the ground state's density of states at the Fermi level from 0.12 to 0.08 per eV per atom."]}, "run_times": {"this_property": ["HSE06 single point with band energies (6 atoms, 135 k-points, bands at 10 k-points): 2.8 min on 16 vCPUs (AMD EPYC).", "HSE06+SOC single point with band energies (6 atoms, 135 k-points, bands at 3 k-points): 8.6 min on 16 vCPUs (AMD EPYC).", "Together these used 3.0 vCPU-hours."]}}